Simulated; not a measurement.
{"series": "Monolayers with Ge on the site of a cation beside a vacancy on the site of an anion", "what_changes": "the host", "about": "These values are gathered from the members' own records, and the series may have further members that aren't given here. A pair of members is compared in the methods that have both. The methods disagree on it if two put it in opposite orders, each by more than any stated margin, and it's otherwise too close to tell if one is within that margin. Signs are counted likewise. A percentage is null where the mean size is within the margin. Agreement between methods doesn't show that they're right.", "quantities": [{"quantity": "the neutral defect's formation energy, with every element from its own phase, in eV", "methods_and_checks": ["Plane-wave DFT, of single defects or pairs in free-standing monolayers, in cells of 72 to 252 sites at Γ, with no spin–orbit coupling. Each charge's lowest shape and spin was searched for, and charged cells are corrected to a lone defect. HSE06, r²SCAN+rVV10 and rev-vdW-DF2 are relaxed on their own lattices. The screened hybrid, whose exact exchange follows the sheet's screening, is a single point on HSE06's structure. X_Y is X on a site of Y, v a vacancy, ad an adatom and i an interstitial. The levels missed their lab check, by about 15% of the gap against 12 that were measured on substrates, and ordered those no better than chance. HSE06's type of doping was right in 24 of 26 cases. No formation energy was checked against a measurement."], "members": [{"member": "Ge_B–v_N in h-BN", "HSE06": 8.42, "r²SCAN+rVV10": 8.42, "rev-vdW-DF2": 7.97}, {"member": "Ge_In–v_Se in InSe", "HSE06": 3.61, "r²SCAN+rVV10": 3.55, "rev-vdW-DF2": 2.83}, {"member": "Ge_Sn–v_S in SnS₂", "HSE06": 2.28, "r²SCAN+rVV10": 2.62, "rev-vdW-DF2": 1.95}, {"member": "Ge_Sn–v_Se in SnSe₂", "HSE06": 1.82, "r²SCAN+rVV10": 2.1, "rev-vdW-DF2": 1.39}, {"member": "Ge_Ga–v_Se in GaSe", "HSE06": 3.98, "r²SCAN+rVV10": 3.85, "rev-vdW-DF2": 3.24}, {"member": "Ge_Ga–v_S in GaS", "HSE06": 4.15, "r²SCAN+rVV10": 4.1, "rev-vdW-DF2": 3.54}], "agreement": {"margin": 0.1, "all methods": {"on_each_member's_sign": {"agree": 6, "disagree": 0}, "on_each_pair's_order": {"agree": 15, "disagree": 0}}, "r²SCAN+rVV10 against HSE06": {"on_each_member's_sign": {"agree": 6, "disagree": 0}, "on_each_pair's_order": {"agree": 15, "disagree": 0}, "mean_difference": 0.0633, "mean_absolute_difference_as_percent_of_the_mean_size": 3.5, "mean_absolute_difference_in_changes_between_members_as_percent_of_their_mean_size": 8.8}, "rev-vdW-DF2 against HSE06": {"on_each_member's_sign": {"agree": 6, "disagree": 0}, "on_each_pair's_order": {"agree": 15, "disagree": 0}, "mean_difference": -0.557, "mean_absolute_difference_as_percent_of_the_mean_size": 13.8, "mean_absolute_difference_in_changes_between_members_as_percent_of_their_mean_size": 8.6}}}, {"quantity": "the (+1/0) level, in eV above the middle of each method's own gap", "methods_and_checks": ["Plane-wave DFT, of single defects or pairs in free-standing monolayers, in cells of 72 to 252 sites at Γ, with no spin–orbit coupling. Each charge's lowest shape and spin was searched for, and charged cells are corrected to a lone defect. HSE06, r²SCAN+rVV10 and rev-vdW-DF2 are relaxed on their own lattices. The screened hybrid, whose exact exchange follows the sheet's screening, is a single point on HSE06's structure. X_Y is X on a site of Y, v a vacancy, ad an adatom and i an interstitial. The levels missed their lab check, by about 15% of the gap against 12 that were measured on substrates, and ordered those no better than chance. HSE06's type of doping was right in 24 of 26 cases. No formation energy was checked against a measurement."], "members": [{"member": "Ge_B–v_N in h-BN", "note": "HSE06's gap is 5.67 eV.", "HSE06": -2.02, "screened hybrid": -1.72, "r²SCAN+rVV10": -2.25, "rev-vdW-DF2": -2.22}, {"member": "Ge_In–v_Se in InSe", "note": "HSE06's gap is 2.27 eV.", "HSE06": -0.06, "screened hybrid": -0.11, "r²SCAN+rVV10": -0.27, "rev-vdW-DF2": -0.12}, {"member": "Ge_Sn–v_S in SnS₂", "note": "HSE06's gap is 2.52 eV.", "HSE06": 0.07, "screened hybrid": 0.1, "r²SCAN+rVV10": 0.05, "rev-vdW-DF2": -0.07}, {"member": "Ge_Sn–v_Se in SnSe₂", "note": "HSE06's gap is 1.52 eV. In rev-vdW-DF2 a carrier spreads over the cell, unlike in HSE06.", "HSE06": 0.03, "screened hybrid": 0.05, "r²SCAN+rVV10": 0.02, "rev-vdW-DF2": -0.08}, {"member": "Ge_Ga–v_Se in GaSe", "note": "HSE06's gap is 2.85 eV.", "HSE06": -0.18, "screened hybrid": -0.24, "r²SCAN+rVV10": -0.39, "rev-vdW-DF2": -0.17}, {"member": "Ge_Ga–v_S in GaS", "note": "HSE06's gap is 3.24 eV.", "HSE06": -0.18, "screened hybrid": -0.25, "r²SCAN+rVV10": -0.34, "rev-vdW-DF2": -0.31}], "agreement": {"margin": 0.1, "all methods": {"on_each_member's_sign": {"agree": 3, "disagree": 0, "too_close_to_tell": 3}, "on_each_pair's_order": {"agree": 7, "disagree": 0, "too_close_to_tell": 8}}, "screened hybrid against HSE06": {"on_each_member's_sign": {"agree": 3, "disagree": 0, "too_close_to_tell": 3}, "on_each_pair's_order": {"agree": 12, "disagree": 0, "too_close_to_tell": 3}, "mean_difference": 0.0283, "mean_absolute_difference_as_percent_of_the_mean_size": 20.9, "mean_absolute_difference_in_changes_between_members_as_percent_of_their_mean_size": 19.6}, "r²SCAN+rVV10 against HSE06": {"on_each_member's_sign": {"agree": 3, "disagree": 0, "too_close_to_tell": 3}, "on_each_pair's_order": {"agree": 11, "disagree": 0, "too_close_to_tell": 4}, "mean_difference": -0.14, "mean_absolute_difference_as_percent_of_the_mean_size": 33.1, "mean_absolute_difference_in_changes_between_members_as_percent_of_their_mean_size": 15.4}, "rev-vdW-DF2 against HSE06": {"on_each_member's_sign": {"agree": 3, "disagree": 0, "too_close_to_tell": 3}, "on_each_pair's_order": {"agree": 8, "disagree": 0, "too_close_to_tell": 7}, "mean_difference": -0.105, "mean_absolute_difference_as_percent_of_the_mean_size": 25.6, "mean_absolute_difference_in_changes_between_members_as_percent_of_their_mean_size": 11.7}}}, {"quantity": "the (0/-1) level, in eV above the middle of each method's own gap", "methods_and_checks": ["Plane-wave DFT, of single defects or pairs in free-standing monolayers, in cells of 72 to 252 sites at Γ, with no spin–orbit coupling. Each charge's lowest shape and spin was searched for, and charged cells are corrected to a lone defect. HSE06, r²SCAN+rVV10 and rev-vdW-DF2 are relaxed on their own lattices. The screened hybrid, whose exact exchange follows the sheet's screening, is a single point on HSE06's structure. X_Y is X on a site of Y, v a vacancy, ad an adatom and i an interstitial. The levels missed their lab check, by about 15% of the gap against 12 that were measured on substrates, and ordered those no better than chance. HSE06's type of doping was right in 24 of 26 cases. No formation energy was checked against a measurement."], "members": [{"member": "Ge_B–v_N in h-BN", "note": "HSE06's gap is 5.67 eV.", "HSE06": 2.0, "screened hybrid": 2.23, "r²SCAN+rVV10": 1.65, "rev-vdW-DF2": 1.77}, {"member": "Ge_In–v_Se in InSe", "note": "HSE06's gap is 2.27 eV.", "HSE06": 0.43, "screened hybrid": 0.42, "r²SCAN+rVV10": 0.38, "rev-vdW-DF2": 0.44}, {"member": "Ge_Sn–v_S in SnS₂", "note": "HSE06's gap is 2.52 eV. At the charge -1, r²SCAN+rVV10 has another shape or spin than HSE06, and rev-vdW-DF2 starts from that.", "HSE06": 1.35, "screened hybrid": 1.33, "r²SCAN+rVV10": 1.21}, {"member": "Ge_Sn–v_Se in SnSe₂", "note": "HSE06's gap is 1.52 eV. At the charge -1 the carrier is lower when spread over the cell in HSE06, where a higher state that holds it is counted.", "HSE06": 1.1, "screened hybrid": 1.09}, {"member": "Ge_Ga–v_Se in GaSe", "note": "HSE06's gap is 2.85 eV.", "HSE06": 0.2, "screened hybrid": 0.16, "r²SCAN+rVV10": 0.1, "rev-vdW-DF2": 0.41}, {"member": "Ge_Ga–v_S in GaS", "note": "HSE06's gap is 3.24 eV.", "HSE06": 0.34, "screened hybrid": 0.31, "r²SCAN+rVV10": 0.29, "rev-vdW-DF2": 0.39}], "agreement": {"margin": 0.1, "all methods": {"on_each_member's_sign": {"agree": 5, "disagree": 0, "too_close_to_tell": 1}, "on_each_pair's_order": {"agree": 12, "disagree": 0, "too_close_to_tell": 3}}, "screened hybrid against HSE06": {"on_each_member's_sign": {"agree": 6, "disagree": 0}, "on_each_pair's_order": {"agree": 14, "disagree": 0, "too_close_to_tell": 1}, "mean_difference": 0.02, "mean_absolute_difference_as_percent_of_the_mean_size": 6.3, "mean_absolute_difference_in_changes_between_members_as_percent_of_their_mean_size": 11.2}, "r²SCAN+rVV10 against HSE06": {"on_each_member's_sign": {"agree": 4, "disagree": 0, "too_close_to_tell": 1}, "on_each_pair's_order": {"agree": 9, "disagree": 0, "too_close_to_tell": 1}, "mean_difference": -0.138, "mean_absolute_difference_as_percent_of_the_mean_size": 16.0, "mean_absolute_difference_in_changes_between_members_as_percent_of_their_mean_size": 15.0}, "rev-vdW-DF2 against HSE06": {"on_each_member's_sign": {"agree": 4, "disagree": 0}, "on_each_pair's_order": {"agree": 3, "disagree": 0, "too_close_to_tell": 3}, "mean_difference": 0.01, "mean_absolute_difference_as_percent_of_the_mean_size": 16.8, "mean_absolute_difference_in_changes_between_members_as_percent_of_their_mean_size": 24.8}}}]}